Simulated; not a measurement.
{"formula": "CuNi5S8", "space_group": "F-43m", "property": "band gap", "method": {"name": "HSE06, without phonons or spin–orbit coupling", "program": "dft", "known_error": "In our tests HSE06 and r²SCAN disagreed on which magnets are half-metals, as on Co₂MnSi and Co₂FeSi, and we have no test of one spin's gap against measurement."}, "notes": ["HSE06 exaggerates a metal's splitting of the spins, and can make a half-metal of one that really has no such gap, or no moments.", "The calculation keeps the crystal's symmetry, so it could miss a gap that needs orbitals or charges to order, or atoms to pair.", "The remaining notes are on the crystal's structure and ground state.", "Without a U, r²SCAN can turn an insulating sulfide or selenide with moments into a metal, as r²SCAN did GaV₄S₈ in our tests, though most such metals had no gap in HSE06 either.", "r²SCAN can give a metal moments that are too large, or that the real one lacks, and can choose the wrong order."], "structure": {"cell": {"a": 9.487}, "sites": [["Cu", "4a", 0, 0, 0], ["Ni", "4c", 0.25, 0.25, 0.25], ["Ni", "16e", 0.6249, 0.6249, 0.6249], ["S", "16e", 0.3836, 0.3836, 0.3836], ["S", "16e", 0.8644, 0.8644, 0.8644]], "relaxed_in": "r²SCAN", "starting_structure": "a calculated one from the Alexandria database"}, "values": {"band_gap_eV": 0.0, "gap_of_one_spin_eV": 1.6, "sizes_of_the_largest_moments_within_atomic_spheres_μB": {"Ni": 1.29, "Cu": 0.19, "S": 0.14}}, "ground_state": {"method": "r²SCAN", "program": "dft", "energy_above_hull_meV_per_atom": 4, "band_gap_eV": 0.0, "magnetic_order": "ferrimagnetic"}, "notes_on_the_results": {"notes": ["It is a half-metal in HSE06: the minority spin has a gap of 1.60 eV, with the Fermi level about 0.2 eV above the gap's lower edge.", "In r²SCAN it isn't a half-metal."]}, "run_times": {"this_property": ["HSE06 single point with band energies, 2 runs (14 atoms, 4×4×4 k-mesh, bands at 5 k-points, spin-polarised): 84 to 86 s each on 16 vCPUs (AMD EPYC).", "PBEsol+U single point, 6 runs (14 atoms, 16 k-points, spin-polarised): 6 to 38 s each on 4 vCPUs (AMD EPYC), summing to 89 s.", "PBEsol+U search for the lowest filling of the orbitals (14 atoms, 16 k-points, spin-polarised, light settings): 13 s on 4 vCPUs (AMD EPYC).", "PBEsol+U single point (14 atoms, 16 k-points, spin-polarised): 80 s on 4 vCPUs (AMD EPYC).", "Together these used 57 vCPU-minutes."]}}